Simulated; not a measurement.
{"defect": "a vacancy of Ga", "place": "6.1 Å into the Al₀.₂₅Ga₀.₇₅N from interface 2, the N face, (000-1), of GaN against Al₀.₂₅Ga₀.₇₅N", "stack": "Al₀.₂₅Ga₀.₇₅N on GaN(0001)", "series": ["the Ga vacancy in a stack of Al₀.₂₅Ga₀.₇₅N on GaN(0001), by its depth at interface 1, the Ga face, (0001), of GaN under Al₀.₂₅Ga₀.₇₅N"], "model": "The clean cell has 320 atoms and is 12.7 × 11.0 Å in the plane. It repeats 13 Å of GaN and 13 Å of Al₀.₂₅Ga₀.₇₅N, with no vacuum. The cell is a coherent (0001) superlattice of 13 Å of GaN and 13 Å of Al₀.₂₅Ga₀.₇₅N, with GaN's r²SCAN lattice constant in the plane (a = 3.184 Å). The Al₀.₂₅Ga₀.₇₅N is stretched by 0.7%. An alloy is ordered, so that each site's four neighbours have their sublattice's mean composition, and its band edges differ somewhat from a random one's. The stack has no carriers to screen its interfaces' polarisation charges, so each layer has a field, and there is no electron gas. It was built from the ideal lattices, and r²SCAN relaxed its atoms and its period.", "method": "Plane-wave PAW DFT in our DFT code, with waves that fade out about a cutoff of 510 eV and end at 561, the one k-point (¼, ¼, ¼) and 0.01 eV of Gaussian smearing. The meta-GGA r²SCAN and the screened hybrid HSE06 each relaxed all the atoms, at a fixed lattice. The learned potential PET-MAD, which knows no charge, relaxed 86 starts near this site and proposed 32 forms. Rough neutral single points, and then the relaxed states' orbitals, suggested which charges could be stable with the Fermi level between about -0.3 and 3.5 eV on HSE06's scale below. No charge past ±4 was tried, nor past ±2 in a cell that differs from the clean one only by an O atom or an added H. r²SCAN relaxed the likeliest forms, and some that were built by rule, with the charge +4, +3, +2, +1, 0, −1, −2 or −3. In each charge that it held, it also relaxed any new form among the lowest two that another learned potential found from those forms and 32 or more distortions. That search had two rounds, whose starts and forms are counted together, repeats included. The second had more and other distortions, and handed up to twice as many forms to r²SCAN. HSE06 relaxed the lowest of them and further starts, with the charge +4, +3, +2, +1, 0, −1, −2 or −3. Each charge's lowest state was then solved again, in every functional, with a free spin and a search for lower electronic states. A charge counts only if it stays at the defect. Its periodic images are removed by this study's own solution of Komsa and Pasquarello's model, with a Gaussian charge and a fitted dipole between layers of calculated permittivity, lined up at the far atoms. As a check, HSE06 relaxed each state again in a cell of twice the area, without that search. A layer's band edges are calculated apart, in the same functional on a k-mesh, and lined up by the potential at its inner atoms. They are the bulk material's, and lack a thin layer's confinement, though a monolayer's are those of the lone sheet. A crystal's have r²SCAN's shift from spin–orbit coupling, which nothing else has, and a glass's lie in the tails of its bands. No energy has vibrations or temperature.", "known_errors": "Against 10 measured levels of dangling bonds at Si and SiC under SiO₂, HSE06 was 0.58 eV off on average (28% of the gap). That failed our check, as it did no better between like cases than predicting no change. On Si its +1/0 levels were on average 0.31 eV too low (28%), and its 0/−1 levels 0.13 eV too high (12%). On SiC those of a C adatom over a second-layer C, which may not be the measured centre, were 2.01 eV too high (62%). Against 46 measured levels of main-group defects in bulk crystals, placed in the middle of such stacks' channels, HSE06 gave a value for 43, and was 0.13 eV off on average (7% of the gap). That missed our marks, but beat predicting no change between like cases. Against 24 measured levels of transition metals placed likewise, HSE06 was 0.18 eV off on average (13% of the gap). That passed our check. Against 7 measured valence offsets of heterojunctions, HSE06 was 0.12 eV off on average (23% of their size). That missed our marks, but beat predicting no change between like cases. HSE06's isotropic hyperfine couplings were a median of 22% from 9 measured ones. That missed our marks, but beat predicting no change between like cases. A 4×4 k-mesh moved r²SCAN's formation energies of seven defects by up to 0.03 eV (about 1%) in a stack on Si that is 12 Å wide, and a Si vacancy's by 0.18 eV (about 5%) in one of 11 Å. The search for forms had one round unless the method says two, and it can miss a lower one, above all in a glass. After one round, a harder search put some charge over 0.1 eV lower in r²SCAN in 18 of 70 random defects, by 0.55 eV on average (19% of those formation energies) and up to 1.3. After two, a third round did so in 8 of 50 others, by 0.47 eV on average (23% of those formation energies) and up to 1.0. A state with fewer than two unpaired electrons had our DFT code's light search for lower electronic states, and its standard one lowered none of 180 such states. In 139 defects, VASP's r²SCAN levels on the same structures differed by 0.02 eV on average (0.8% of the first layer's HSE06 gap).", "notes": ["In HSE06's charge +4, +3 and +2 a neighbouring N has moved into the vacant site and left its own, which makes another defect. So a level between such a charge and another joins two different defects.", "In HSE06 these atoms have left their sites in the clean stack, by up to 3.4 Å: in charge +4, +3 and +2, N226. The energies and levels of such a charge include that rearrangement.", "A cell of twice the area moves HSE06's energy of charge +4 by +0.16 eV and +3 by +0.16 eV, so the values aren't converged to better than that.", "HSE06's charge +1 has opposed spins, and is a broken-symmetry state.", "At a level outside the gap of GaN, one of the two charges would in time give its carrier to those bands. It stays at the defect here, since this thin cell's gap is wider or its own atoms hold it."], "conventions": "Edges, levels and orbitals count from each functional's own valence edge of GaN, where that layer comes nearest to the defect. A formation energy has the Fermi level there, and exchanges atoms with α-Ga. A solid element has its r²SCAN structure, a dense k-mesh, and no spin unless it's Cr, Mn, Fe, Co or Ni. A hybrid's energy for a metal is a doubtful zero, as the program often warned there of an unstable state, and its search lowered Co and Ni by 0.1 to 0.3 eV an atom. Atoms keep their numbers in the clean stack. The near atoms' places count from the defect's centre, with z across the layers. Each is at its periodic image nearest that, so a bond may cross the cell's edge. An IAO charge is an atom's charge in our DFT code's intrinsic atomic orbitals. A distortion includes any shift of whole layers against each other, which so small a cell can exaggerate.", "the_site_in_the_clean_stack_in_HSE06": {"atoms": [{"atom": "Ga246", "bonds_angstrom": ["N 1.950", "N 1.956", "N 1.956", "N 1.959"], "bond_angles_degrees": [108.4, 108.4, 109.2, 109.2, 109.3, 112.2], "iao_charge": 0.85}], "distances_between_its_neighbours_angstrom": [3.18, 3.18, 3.18, 3.18, 3.19, 3.25]}, "band_edges_eV": {"HSE06": {"GaN": {"valence": 0.0, "conduction": 3.21}, "Al₀.₂₅Ga₀.₇₅N": {"valence": -0.27, "conduction": 3.45}}, "HISS": {"GaN": {"valence": 0.0, "conduction": 4.06}, "Al₀.₂₅Ga₀.₇₅N": {"valence": -0.3, "conduction": 4.3}}, "TASK": {"GaN": {"valence": 0.0, "conduction": 3.11}, "Al₀.₂₅Ga₀.₇₅N": {"valence": -0.28, "conduction": 3.4}}, "r²SCAN": {"GaN": {"valence": 0.0, "conduction": 2.36}, "Al₀.₂₅Ga₀.₇₅N": {"valence": -0.26, "conduction": 2.63}}, "G₀W₀ from HSE06, in the bulk crystal, on HSE06's scale, with no like correction to the defect's levels": {"known_error": "G₀W₀'s edges aren't shown to be better than the hybrids'. It has no vertex terms or vibrations, its gap of Si is 1.41 eV, or 26% over the 1.12 measured at room temperature, and a start from r²SCAN made seven crystals' gaps 6 to 15% narrower.", "GaN": {"valence": -0.8, "conduction": 3.11}, "Al₀.₂₅Ga₀.₇₅N": {"valence": -1.1, "conduction": 3.38}}}, "lowest held charges as the Fermi level rises through the gap of GaN": {"HSE06": ["+3", "0", "−1", "−2", "−3"], "HISS": ["+4", "+3", "+1", "0", "−1", "−2", "−3"], "TASK": ["0", "−1", "−2", "−3"], "r²SCAN": ["0", "−1", "−2", "−3"]}, "charge_transition_levels": [{"charges": "+4/+3", "eV": {"HSE06": -0.03, "HISS": 0.4, "TASK": -0.58, "r²SCAN": -0.53}, "against GaN": {"under the valence edge": ["HSE06", "TASK", "r²SCAN"], "in the gap": ["HISS"]}, "in_HSE06": {"both_charges_can_be_the_lowest": true, "mass_weighted_distortion_angstrom_root_u": 1.9, "from the edges of GaN, eV": {"over_valence": -0.03, "under_conduction": 3.24}, "from the edges of Al₀.₂₅Ga₀.₇₅N, eV": {"over_valence": 0.24, "under_conduction": 3.47}, "at the fixed atoms of charge +4": {"vertical_level_eV": 0.7, "relaxation_energy_eV": 0.72}, "eV in a cell of twice the area": -0.02}}, {"charges": "+3/+2", "eV": {"HSE06": 0.96, "HISS": 1.29, "TASK": 0.42, "r²SCAN": 0.36}, "against GaN": {"in the gap": ["HSE06", "HISS", "TASK", "r²SCAN"]}, "in_HSE06": {"both_charges_can_be_the_lowest": false, "mass_weighted_distortion_angstrom_root_u": 4.2, "note": "The two charges differ in their bonds, so the distortion and any relaxation energy include that rebonding, which may have a barrier.", "from the edges of GaN, eV": {"over_valence": 0.96, "under_conduction": 2.25}, "from the edges of Al₀.₂₅Ga₀.₇₅N, eV": {"over_valence": 1.23, "under_conduction": 2.48}, "at the fixed atoms of charge +3": {"vertical_level_eV": 2.05, "relaxation_energy_eV": 1.08}, "at the fixed atoms of charge +2": {"vertical_level_eV": -0.17, "relaxation_energy_eV": 1.13}, "eV in a cell of twice the area": 0.93}}, {"charges": "+3/0", "eV": {"HSE06": 0.71, "HISS": 0.96, "TASK": -0.02, "r²SCAN": -0.04}, "against GaN": {"in the gap": ["HSE06", "HISS"], "under the valence edge": ["TASK", "r²SCAN"]}, "in_HSE06": {"both_charges_can_be_the_lowest": true, "mass_weighted_distortion_angstrom_root_u": 11.6, "note": "The two charges differ in their bonds, so the distortion and any relaxation energy include that rebonding, which may have a barrier.", "from the edges of GaN, eV": {"over_valence": 0.71, "under_conduction": 2.5}, "from the edges of Al₀.₂₅Ga₀.₇₅N, eV": {"over_valence": 0.98, "under_conduction": 2.74}, "eV in a cell of twice the area": 0.65}}, {"charges": "+2/+1", "eV": {"HSE06": 0.56, "HISS": 0.26, "TASK": -0.41, "r²SCAN": -0.41}, "against GaN": {"in the gap": ["HSE06", "HISS"], "under the valence edge": ["TASK", "r²SCAN"]}, "in_HSE06": {"both_charges_can_be_the_lowest": false, "mass_weighted_distortion_angstrom_root_u": 11.0, "note": "The two charges differ in their bonds, so the distortion and any relaxation energy include that rebonding, which may have a barrier.", "from the edges of GaN, eV": {"over_valence": 0.56, "under_conduction": 2.65}, "from the edges of Al₀.₂₅Ga₀.₇₅N, eV": {"over_valence": 0.83, "under_conduction": 2.89}, "at the fixed atoms of charge +2": {"vertical_level_eV": 2.69, "relaxation_energy_eV": 2.13}, "eV in a cell of twice the area": 0.42}}, {"charges": "+1/0", "eV": {"HSE06": 0.6, "HISS": 1.33, "TASK": -0.08, "r²SCAN": -0.07}, "against GaN": {"in the gap": ["HSE06", "HISS"], "under the valence edge": ["TASK", "r²SCAN"]}, "in_HSE06": {"both_charges_can_be_the_lowest": false, "mass_weighted_distortion_angstrom_root_u": 1.4, "from the edges of GaN, eV": {"over_valence": 0.6, "under_conduction": 2.61}, "from the edges of Al₀.₂₅Ga₀.₇₅N, eV": {"over_valence": 0.87, "under_conduction": 2.84}, "at the fixed atoms of charge +1": {"vertical_level_eV": 0.97, "relaxation_energy_eV": 0.37}, "at the fixed atoms of charge 0": {"vertical_level_eV": 0.24, "relaxation_energy_eV": 0.36}, "eV in a cell of twice the area": 0.61}}, {"charges": "0/−1", "eV": {"HSE06": 1.32, "HISS": 1.58, "TASK": 0.79, "r²SCAN": 0.86}, "against GaN": {"in the gap": ["HSE06", "HISS", "TASK", "r²SCAN"]}, "in_HSE06": {"both_charges_can_be_the_lowest": true, "mass_weighted_distortion_angstrom_root_u": 2.0, "from the edges of GaN, eV": {"over_valence": 1.32, "under_conduction": 1.89}, "from the edges of Al₀.₂₅Ga₀.₇₅N, eV": {"over_valence": 1.58, "under_conduction": 2.13}, "at the fixed atoms of charge 0": {"vertical_level_eV": 1.91, "relaxation_energy_eV": 0.59}, "at the fixed atoms of charge −1": {"vertical_level_eV": 0.78, "relaxation_energy_eV": 0.54}, "eV in a cell of twice the area": 1.31}}, {"charges": "−1/−2", "eV": {"HSE06": 1.67, "HISS": 2.09, "TASK": 1.16, "r²SCAN": 1.22}, "against GaN": {"in the gap": ["HSE06", "HISS", "TASK", "r²SCAN"]}, "in_HSE06": {"both_charges_can_be_the_lowest": true, "mass_weighted_distortion_angstrom_root_u": 1.6, "from the edges of GaN, eV": {"over_valence": 1.67, "under_conduction": 1.54}, "from the edges of Al₀.₂₅Ga₀.₇₅N, eV": {"over_valence": 1.93, "under_conduction": 1.78}, "at the fixed atoms of charge −1": {"vertical_level_eV": 2.29, "relaxation_energy_eV": 0.62}, "at the fixed atoms of charge −2": {"vertical_level_eV": 1.13, "relaxation_energy_eV": 0.54}, "eV in a cell of twice the area": 1.71}}, {"charges": "−2/−3", "eV": {"HSE06": 2.09, "HISS": 2.56, "TASK": 1.58, "r²SCAN": 1.61}, "against GaN": {"in the gap": ["HSE06", "HISS", "TASK", "r²SCAN"]}, "in_HSE06": {"both_charges_can_be_the_lowest": true, "mass_weighted_distortion_angstrom_root_u": 1.6, "from the edges of GaN, eV": {"over_valence": 2.09, "under_conduction": 1.12}, "from the edges of Al₀.₂₅Ga₀.₇₅N, eV": {"over_valence": 2.35, "under_conduction": 1.36}, "at the fixed atoms of charge −2": {"vertical_level_eV": 2.81, "relaxation_energy_eV": 0.73}, "at the fixed atoms of charge −3": {"vertical_level_eV": 1.52, "relaxation_energy_eV": 0.56}, "eV in a cell of twice the area": 2.08}}], "U = E(q+1) + E(q−1) − 2E(q), in eV, by q": {"+3": {"HSE06": 0.99, "HISS": 0.88, "TASK": 1.01, "r²SCAN": 0.89}, "+2": {"HSE06": -0.4, "HISS": -1.02, "TASK": -0.83, "r²SCAN": -0.77}, "+1": {"HSE06": 0.04, "HISS": 1.06, "TASK": 0.33, "r²SCAN": 0.34}, "0": {"HSE06": 0.71, "HISS": 0.26, "TASK": 0.86, "r²SCAN": 0.92}, "−1": {"HSE06": 0.35, "HISS": 0.51, "TASK": 0.38, "r²SCAN": 0.36}, "−2": {"HSE06": 0.42, "HISS": 0.47, "TASK": 0.42, "r²SCAN": 0.39}}, "charge_states": [{"charge": "+4", "formation_energy_eV": {"HSE06": 5.75, "HISS": 4.84, "r²SCAN": 8.09}, "in_HSE06": {"net_spin_moment_mu_B": 1, "atoms": [{"atom": "N226", "bonds_angstrom": {"Al243": 1.878, "Ga252": 1.937, "Ga223": 1.954}, "bond_angles_degrees": [113.5, 114.9, 119.4], "iao_charge": -0.63, "iao_charge_in_the_clean_stack": -0.91}, {"atom": "N234", "bonds_angstrom": {"N262": 1.393, "Al242": 2.003, "Ga253": 2.08, "Ga218": 2.148}, "bond_angles_degrees": [99.9, 100.7, 103.0, 108.4, 118.8, 123.9], "iao_charge": -0.56, "iao_charge_in_the_clean_stack": -0.91}, {"atom": "N239", "bonds_angstrom": {"N262": 1.263, "Ga282": 2.044, "Al274": 2.092}, "bond_angles_degrees": [109.8, 117.3, 118.8], "iao_charge": -0.39, "iao_charge_in_the_clean_stack": -0.91}, {"atom": "N262", "bonds_angstrom": {"N239": 1.263, "N234": 1.393}, "bond_angles_degrees": [120.7], "iao_charge": 0.08, "iao_charge_in_the_clean_stack": -0.91}, {"atom": "Al210", "bonds_angstrom": {"N206": 1.838, "N198": 1.839, "N202": 1.841, "N162": 2.231}, "bond_angles_degrees": [94.2, 94.4, 94.5, 119.0, 119.2, 120.1], "iao_charge": 1.13, "iao_charge_in_the_clean_stack": 1.08}, {"atom": "Ga223", "bonds_angstrom": {"N198": 1.929, "N195": 1.934, "N204": 1.938, "N226": 1.954}, "bond_angles_degrees": [102.5, 104.7, 110.4, 111.8, 112.9, 114.0], "iao_charge": 0.87, "iao_charge_in_the_clean_stack": 0.85}, {"atom": "Ga250", "bonds_angstrom": {"N230": 1.867, "N237": 1.872, "N266": 1.877}, "bond_angles_degrees": [115.3, 115.5, 121.9], "iao_charge": 0.9, "iao_charge_in_the_clean_stack": 0.85}, {"atom": "Ga254", "bonds_angstrom": {"N231": 1.865, "N233": 1.87, "N270": 1.878}, "bond_angles_degrees": [115.8, 116.4, 122.1], "iao_charge": 0.92, "iao_charge_in_the_clean_stack": 0.85}], "distances_across_the_defect_angstrom": {"N239–N262": 1.26, "N234–N262": 1.39, "N234–N239": 2.31, "N226–N262": 2.94, "N226–N239": 3.39, "N226–N234": 3.4}, "new_bonds_angstrom": {"N162–Al210": 2.23, "Ga223–N226": 1.95, "N226–Al243": 1.88, "N226–Ga252": 1.94, "N234–N262": 1.39, "N239–N262": 1.26, "N239–Al274": 2.09, "N239–Ga282": 2.04}, "broken_bonds_angstrom": {"Al210–N226": 4.32, "Ga223–N239": 4.73, "N226–Ga250": 5.52, "N226–Ga254": 4.05, "N239–Al243": 4.0, "N239–Ga252": 3.88, "N262–Al274": 2.92, "N262–Ga282": 2.85, "N262–Ga287": 3.76}, "largest_move_of_a_host_atom_angstrom": {"within 5 Å": 3.42, "beyond": 0.2}, "hirshfeld_spins": {"N226": 0.75}, "hyperfine_couplings_MHz": [{"atom": "Ga252", "isotope": "Ga-69", "isotropic": -110.1, "principal_values": [-112.1, -110.3, -108.0]}, {"atom": "N226", "isotope": "N-14", "isotropic": 30.6, "principal_values": [-8.6, -8.0, 108.4]}, {"atom": "Ga223", "isotope": "Ga-69", "isotropic": -95.3, "principal_values": [-100.7, -96.7, -88.5]}, {"atom": "Al243", "isotope": "Al-27", "isotropic": -31.3, "principal_values": [-33.0, -32.3, -28.8]}], "localised_orbitals": [{"eV": 0.57, "spin": "down", "filling": 0.0, "share_on_the_near_atoms": 0.83, "largest_shares": {"N226": 0.66}}, {"eV": 1.42, "spin": "up", "filling": 0.0, "share_on_the_near_atoms": 0.82, "largest_shares": {"N262": 0.32, "N239": 0.23, "N234": 0.08, "Ga287": 0.06}}, {"eV": 1.45, "spin": "down", "filling": 0.0, "share_on_the_near_atoms": 0.81, "largest_shares": {"N262": 0.3, "N239": 0.21, "N234": 0.07, "Ga287": 0.07}}], "included_correction_for_periodic_images_eV": 1.37, "near_atoms_angstrom": {"N262": [0.21, -0.65, 0.22], "N239": [0.15, -0.47, 1.46], "N234": [1.43, -0.92, -0.41], "N226": [-0.03, 2.13, -0.71], "Ga218": [1.51, -0.91, -2.55], "Al274": [-1.61, -0.99, 2.48], "N198": [-0.04, 0.02, -3.18], "Ga253": [3.21, 0.04, 0.06], "Ga223": [-0.02, 1.87, -2.64], "Ga252": [1.65, 2.79, -0.01], "Al243": [-1.64, 2.8, -0.01], "Ga282": [1.78, -1.02, 2.57], "Al242": [1.61, -2.87, 0.04], "Ga287": [0.02, 2.19, 2.66], "Ga250": [-1.57, -3.11, 0.09], "Ga254": [-3.49, 0.19, 0.08], "N270": [-3.11, -0.02, 1.9], "N231": [-3.16, 1.88, -0.64], "N266": [-1.58, -2.78, 1.94], "N230": [0.05, -3.69, -0.62], "Al210": [-1.62, -0.91, -3.33], "N202": [-1.6, -2.74, -3.18], "N206": [-3.2, 0.01, -3.19], "N204": [1.59, 2.8, -3.18], "N195": [-1.61, 2.77, -3.27], "N237": [-3.21, -3.64, -0.63], "N233": [-4.79, -0.95, -0.63], "N162": [-1.6, -0.91, -5.56]}}, "change of HSE06's formation energy in a cell of twice the area, eV": 0.16, "higher_forms_without_the_electronic_search": {"r²SCAN": [{"eV_higher": 0.26, "net_spin_moment_mu_B": 1, "new_bonds_angstrom": {"N226–N239": 1.41, "N239–N262": 1.28}, "broken_bonds_angstrom": {"Ga223–N239": 3.74, "N239–Al243": 3.12, "N239–Ga252": 3.79, "N262–Ga282": 2.86}}, {"eV_higher": 0.41, "net_spin_moment_mu_B": 1, "new_bonds_angstrom": {"N226–N234": 1.45, "N234–N239": 1.47, "N234–N262": 1.44}, "broken_bonds_angstrom": {"Ga218–N234": 3.99, "N234–Al242": 3.95, "N234–Ga253": 3.93}}, {"eV_higher": 0.44, "net_spin_moment_mu_B": 1, "new_bonds_angstrom": {"N226–N239": 1.46, "N234–N239": 1.47, "N239–N262": 1.44}, "broken_bonds_angstrom": {"Ga223–N239": 3.99, "N239–Al243": 3.94, "N239–Ga252": 3.92}}]}}, {"charge": "+3", "formation_energy_eV": {"HSE06": 5.72, "HISS": 5.24, "r²SCAN": 7.56}, "in_HSE06": {"net_spin_moment_mu_B": 0, "atoms": [{"atom": "N226", "bonds_angstrom": {"Al243": 1.8, "Ga252": 1.864, "Ga223": 1.873}, "bond_angles_degrees": [109.7, 111.6, 116.3], "iao_charge": -1.0, "iao_charge_in_the_clean_stack": -0.91}, {"atom": "N234", "bonds_angstrom": {"N262": 1.397, "Al242": 1.989, "Ga253": 2.077, "Ga218": 2.143}, "bond_angles_degrees": [99.0, 100.2, 103.5, 109.3, 118.6, 124.5], "iao_charge": -0.56, "iao_charge_in_the_clean_stack": -0.91}, {"atom": "N239", "bonds_angstrom": {"N262": 1.263, "Ga282": 2.029, "Al274": 2.061}, "bond_angles_degrees": [111.1, 117.0, 118.1], "iao_charge": -0.39, "iao_charge_in_the_clean_stack": -0.91}, {"atom": "N262", "bonds_angstrom": {"N239": 1.263, "N234": 1.397}, "bond_angles_degrees": [120.5], "iao_charge": 0.1, "iao_charge_in_the_clean_stack": -0.91}, {"atom": "Al210", "bonds_angstrom": {"N198": 1.828, "N206": 1.837, "N202": 1.84, "N162": 2.315}, "bond_angles_degrees": [92.7, 92.8, 92.9, 119.5, 119.9, 119.9], "iao_charge": 1.13, "iao_charge_in_the_clean_stack": 1.08}, {"atom": "Ga223", "bonds_angstrom": {"N226": 1.873, "N195": 1.969, "N204": 1.973, "N198": 1.975}, "bond_angles_degrees": [106.7, 108.3, 108.6, 109.2, 110.2, 113.6], "iao_charge": 0.86, "iao_charge_in_the_clean_stack": 0.85}, {"atom": "Ga250", "bonds_angstrom": {"N230": 1.864, "N237": 1.875, "N266": 1.88}, "bond_angles_degrees": [114.7, 115.7, 122.0], "iao_charge": 0.9, "iao_charge_in_the_clean_stack": 0.85}, {"atom": "Ga254", "bonds_angstrom": {"N231": 1.861, "N233": 1.877, "N270": 1.883}, "bond_angles_degrees": [115.4, 116.2, 122.2], "iao_charge": 0.92, "iao_charge_in_the_clean_stack": 0.85}], "distances_across_the_defect_angstrom": {"N239–N262": 1.26, "N234–N262": 1.4, "N234–N239": 2.31, "N226–N262": 2.84, "N226–N239": 3.28, "N226–N234": 3.29}, "new_bonds_angstrom": {"N162–Al210": 2.31, "Ga223–N226": 1.87, "N226–Al243": 1.8, "N226–Ga252": 1.86, "N234–N262": 1.4, "N239–N262": 1.26, "N239–Al274": 2.06, "N239–Ga282": 2.03}, "broken_bonds_angstrom": {"Al210–N226": 4.22, "Ga223–N239": 4.65, "N226–Ga250": 5.37, "N226–Ga254": 3.95, "N239–Al243": 3.97, "N239–Ga252": 3.86, "N262–Al274": 2.88, "N262–Ga282": 2.84, "N262–Ga287": 3.75}, "largest_move_of_a_host_atom_angstrom": {"within 5 Å": 3.3, "beyond": 0.17}, "localised_orbitals": [{"eV": -0.53, "spin": "both", "filling": 1.0, "share_on_the_near_atoms": 0.74, "largest_shares": {"N226": 0.59}}, {"eV": 1.84, "spin": "both", "filling": 0.0, "share_on_the_near_atoms": 0.81, "largest_shares": {"N262": 0.31, "N239": 0.21, "N234": 0.07, "Ga287": 0.07}}, {"eV": 2.35, "spin": "both", "filling": 0.0, "share_on_the_near_atoms": 0.57, "largest_shares": {"Ga254": 0.22, "Ga250": 0.15, "N262": 0.08, "N233": 0.04}}], "included_correction_for_periodic_images_eV": 0.74, "near_atoms_angstrom": {"N262": [0.2, -0.7, 0.23], "N239": [0.14, -0.5, 1.48], "N234": [1.42, -0.94, -0.4], "N226": [-0.04, 2.0, -0.64], "Ga218": [1.5, -0.9, -2.54], "Al274": [-1.6, -0.99, 2.46], "Ga223": [-0.02, 1.88, -2.51], "Ga252": [1.56, 2.75, -0.05], "Al243": [-1.55, 2.76, -0.04], "N198": [-0.04, 0.03, -3.19], "Ga253": [3.19, 0.05, 0.06], "Ga282": [1.77, -1.02, 2.56], "Al242": [1.62, -2.87, 0.04], "Ga287": [0.03, 2.18, 2.63], "Ga250": [-1.56, -3.1, 0.09], "Ga254": [-3.48, 0.2, 0.07], "N270": [-3.11, -0.02, 1.9], "N231": [-3.16, 1.89, -0.63], "N266": [-1.58, -2.79, 1.94], "N230": [0.06, -3.69, -0.62], "Al210": [-1.61, -0.9, -3.27], "N202": [-1.6, -2.74, -3.18], "N206": [-3.2, 0.01, -3.19], "N204": [1.59, 2.8, -3.18], "N195": [-1.61, 2.77, -3.26], "N237": [-3.21, -3.63, -0.63], "N233": [-4.79, -0.95, -0.63], "N162": [-1.6, -0.91, -5.59]}}, "change of HSE06's formation energy in a cell of twice the area, eV": 0.16, "higher_forms_without_the_electronic_search": {"HSE06": [{"eV_higher": 0.03, "net_spin_moment_mu_B": 0, "new_bonds_angstrom": {"N162–Al210": 2.31, "N226–N239": 1.4, "N226–N262": 1.26}, "broken_bonds_angstrom": {"Al210–N226": 3.95, "N226–Ga250": 3.76, "N226–Ga254": 2.97, "N262–Ga282": 2.93}}], "r²SCAN": [{"eV_higher": 0.22, "net_spin_moment_mu_B": 0, "new_bonds_angstrom": {"N226–N239": 1.42, "N239–N262": 1.28}, "broken_bonds_angstrom": {"Ga223–N239": 3.72, "N239–Al243": 3.09, "N239–Ga252": 3.76, "N262–Ga282": 2.83}}, {"eV_higher": 0.39, "net_spin_moment_mu_B": 0, "new_bonds_angstrom": {"N226–N234": 1.56, "N234–N239": 1.58, "N234–N262": 1.58}, "broken_bonds_angstrom": {"Ga218–N234": 3.7, "N234–Al242": 3.67, "N234–Ga253": 3.65}}, {"eV_higher": 0.43, "net_spin_moment_mu_B": 0, "new_bonds_angstrom": {"Al210–N239": 2.01, "N226–N234": 1.59, "N226–N239": 1.57, "N226–N262": 1.58, "N239–Ga250": 2.02, "N239–Ga254": 2.11}, "broken_bonds_angstrom": {"Al210–N226": 3.08, "Ga223–N239": 3.93, "N226–Ga250": 3.04, "N226–Ga254": 3.12, "N239–Al243": 3.91, "N239–Ga252": 5.0}}]}}, {"charge": "+2", "formation_energy_eV": {"HSE06": 6.69, "HISS": 6.53, "r²SCAN": 7.92}, "in_HSE06": {"net_spin_moment_mu_B": 1, "atoms": [{"atom": "N226", "bonds_angstrom": {"Al243": 1.799, "Ga223": 1.861, "Ga252": 1.866}, "bond_angles_degrees": [110.6, 112.3, 117.2], "iao_charge": -0.99, "iao_charge_in_the_clean_stack": -0.91}, {"atom": "N234", "bonds_angstrom": {"N262": 1.449, "Al242": 1.952, "Ga253": 2.042, "Ga218": 2.137}, "bond_angles_degrees": [99.1, 100.6, 102.6, 109.5, 118.6, 124.6], "iao_charge": -0.57, "iao_charge_in_the_clean_stack": -0.91}, {"atom": "N239", "bonds_angstrom": {"N262": 1.429, "Ga282": 1.988, "Al274": 1.99, "Ga287": 2.193}, "bond_angles_degrees": [100.2, 103.4, 107.3, 109.0, 109.5, 126.4], "iao_charge": -0.56, "iao_charge_in_the_clean_stack": -0.91}, {"atom": "N262", "bonds_angstrom": {"N239": 1.429, "N234": 1.449}, "bond_angles_degrees": [119.1], "iao_charge": -0.05, "iao_charge_in_the_clean_stack": -0.91}, {"atom": "Al210", "bonds_angstrom": {"N198": 1.824, "N206": 1.834, "N202": 1.837}, "bond_angles_degrees": [119.8, 119.9, 120.1], "iao_charge": 1.13, "iao_charge_in_the_clean_stack": 1.08}, {"atom": "Ga223", "bonds_angstrom": {"N226": 1.861, "N195": 1.972, "N204": 1.975, "N198": 1.979}, "bond_angles_degrees": [106.4, 108.0, 108.8, 109.1, 110.1, 114.3], "iao_charge": 0.85, "iao_charge_in_the_clean_stack": 0.85}, {"atom": "Ga250", "bonds_angstrom": {"N230": 1.866, "N266": 1.876, "N237": 1.895}, "bond_angles_degrees": [113.8, 116.3, 119.7], "iao_charge": 0.88, "iao_charge_in_the_clean_stack": 0.85}, {"atom": "Ga254", "bonds_angstrom": {"N231": 1.866, "N270": 1.879, "N233": 1.884}, "bond_angles_degrees": [115.3, 117.5, 121.0], "iao_charge": 0.91, "iao_charge_in_the_clean_stack": 0.85}], "distances_across_the_defect_angstrom": {"N239–N262": 1.43, "N234–N262": 1.45, "N234–N239": 2.48, "N226–N262": 2.84, "N226–N239": 3.25, "N226–N234": 3.3}, "new_bonds_angstrom": {"Ga223–N226": 1.86, "N226–Al243": 1.8, "N226–Ga252": 1.87, "N234–N262": 1.45, "N239–N262": 1.43, "N239–Al274": 1.99, "N239–Ga282": 1.99, "N239–Ga287": 2.19}, "broken_bonds_angstrom": {"Al210–N226": 4.21, "Ga223–N239": 4.69, "N226–Ga250": 5.35, "N226–Ga254": 3.97, "N239–Al243": 3.84, "N239–Ga252": 3.74, "N262–Al274": 2.77, "N262–Ga282": 2.8, "N262–Ga287": 3.25}, "largest_move_of_a_host_atom_angstrom": {"within 5 Å": 3.34, "beyond": 0.16}, "hirshfeld_spins": {"N262": 0.59, "N234": 0.1}, "hyperfine_couplings_MHz": [{"atom": "Ga287", "isotope": "Ga-69", "isotropic": 184.9, "principal_values": [170.4, 170.8, 213.5]}, {"atom": "N262", "isotope": "N-14", "isotropic": 54.1, "principal_values": [15.9, 16.1, 130.4]}, {"atom": "Al242", "isotope": "Al-27", "isotropic": 49.4, "principal_values": [45.7, 46.3, 56.2]}, {"atom": "N234", "isotope": "N-14", "isotropic": 0.6, "principal_values": [-4.7, -3.8, 10.1]}], "localised_orbitals": [{"eV": -0.34, "spin": "up", "filling": 1.0, "share_on_the_near_atoms": 0.71, "largest_shares": {"N226": 0.33, "N262": 0.11, "N239": 0.1, "N234": 0.06}}, {"eV": -0.15, "spin": "down", "filling": 1.0, "share_on_the_near_atoms": 0.78, "largest_shares": {"N226": 0.61}}, {"eV": 0.03, "spin": "up", "filling": 1.0, "share_on_the_near_atoms": 0.82, "largest_shares": {"N226": 0.28, "N262": 0.26, "N239": 0.08, "N234": 0.08}}, {"eV": 2.53, "spin": "down", "filling": 0.0, "share_on_the_near_atoms": 0.59, "largest_shares": {"Ga250": 0.18, "Ga254": 0.16, "N262": 0.13, "N237": 0.04}}, {"eV": 2.54, "spin": "up", "filling": 0.0, "share_on_the_near_atoms": 0.55, "largest_shares": {"Ga254": 0.21, "Ga250": 0.18, "N262": 0.06, "Al210": 0.05}}, {"eV": 2.78, "spin": "down", "filling": 0.0, "share_on_the_near_atoms": 0.8, "largest_shares": {"N262": 0.41, "N234": 0.07, "N239": 0.07, "Ga254": 0.06}}], "included_correction_for_periodic_images_eV": 0.32, "near_atoms_angstrom": {"N262": [0.13, -0.63, 0.3], "N239": [0.12, -0.23, 1.67], "N234": [1.4, -0.91, -0.35], "N226": [-0.03, 2.04, -0.65], "Ga218": [1.49, -0.88, -2.48], "Ga287": [0.05, 1.83, 2.43], "Al274": [-1.54, -0.96, 2.49], "Ga223": [-0.02, 1.9, -2.51], "Ga253": [3.15, 0.06, 0.07], "Al243": [-1.55, 2.77, -0.03], "N198": [-0.04, 0.04, -3.18], "Ga252": [1.57, 2.77, -0.04], "Al242": [1.59, -2.81, 0.06], "Ga282": [1.71, -1.0, 2.58], "Ga250": [-1.54, -3.03, 0.1], "Ga254": [-3.46, 0.2, 0.09], "N270": [-3.1, -0.03, 1.92], "Al210": [-1.61, -0.89, -3.23], "N230": [0.06, -3.68, -0.62], "N266": [-1.57, -2.77, 1.96], "N231": [-3.16, 1.9, -0.64], "N202": [-1.59, -2.72, -3.18], "N206": [-3.2, 0.02, -3.19], "N204": [1.59, 2.82, -3.18], "N195": [-1.61, 2.78, -3.27], "N237": [-3.19, -3.6, -0.62], "N233": [-4.79, -0.93, -0.62]}}, "change of HSE06's formation energy in a cell of twice the area, eV": 0.13, "higher_forms_without_the_electronic_search": {"r²SCAN": [{"eV_higher": 0.2, "net_spin_moment_mu_B": 1, "new_bonds_angstrom": {"N226–N239": 1.47, "N239–N262": 1.45}, "broken_bonds_angstrom": {"Ga223–N239": 3.71, "N239–Al243": 2.99, "N239–Ga252": 3.66}}, {"eV_higher": 0.32, "net_spin_moment_mu_B": 1, "new_bonds_angstrom": {"N226–N234": 1.45, "N234–N239": 1.46, "N234–N262": 1.44}, "broken_bonds_angstrom": {"Ga218–N234": 3.55, "N234–Al242": 3.7, "N234–Ga253": 3.57}}, {"eV_higher": 0.43, "net_spin_moment_mu_B": 1, "new_bonds_angstrom": {"N226–N239": 1.57, "N234–N239": 1.58, "N239–N262": 1.57}, "broken_bonds_angstrom": {"Ga223–N239": 3.45, "N239–Al243": 3.51, "N239–Ga252": 3.45}}]}}, {"charge": "+1", "formation_energy_eV": {"HSE06": 7.24, "HISS": 6.79, "r²SCAN": 7.51}, "in_HSE06": {"net_spin_moment_mu_B": 0, "atoms": [{"atom": "N226", "bonds_angstrom": {"Al210": 1.9, "Ga254": 1.939, "Ga250": 1.939}, "bond_angles_degrees": [114.9, 116.1, 116.1], "iao_charge": -0.63, "iao_charge_in_the_clean_stack": -0.91}, {"atom": "N234", "bonds_angstrom": {"Al242": 1.894, "Ga253": 1.942, "Ga218": 1.951}, "bond_angles_degrees": [113.3, 115.7, 118.5], "iao_charge": -0.63, "iao_charge_in_the_clean_stack": -0.91}, {"atom": "N239", "bonds_angstrom": {"Al243": 1.894, "Ga252": 1.943, "Ga223": 1.951}, "bond_angles_degrees": [113.3, 115.7, 118.7], "iao_charge": -0.63, "iao_charge_in_the_clean_stack": -0.91}, {"atom": "N262", "bonds_angstrom": {"Al274": 1.906, "Ga282": 1.951, "Ga287": 1.952}, "bond_angles_degrees": [115.1, 116.8, 116.8], "iao_charge": -0.63, "iao_charge_in_the_clean_stack": -0.91}], "distances_across_the_defect_angstrom": {"N226–N262": 3.59, "N239–N262": 3.59, "N234–N262": 3.59, "N226–N239": 3.61, "N226–N234": 3.61, "N234–N239": 3.7}, "largest_move_of_a_host_atom_angstrom": {"within 5 Å": 0.27, "beyond": 0.03}, "hirshfeld_spins": {"N226": -0.75, "N239": 0.75, "N234": 0.75, "N262": -0.74}, "localised_orbitals": [{"eV": 1.16, "spin": "up", "filling": 0.0, "share_on_the_near_atoms": 0.81, "largest_shares": {"N262": 0.34, "N226": 0.34}}, {"eV": 1.2, "spin": "down", "filling": 0.0, "share_on_the_near_atoms": 0.83, "largest_shares": {"N239": 0.35, "N234": 0.34}}, {"eV": 1.62, "spin": "down", "filling": 0.0, "share_on_the_near_atoms": 0.83, "largest_shares": {"N234": 0.37, "N239": 0.36}}], "included_correction_for_periodic_images_eV": 0.1, "near_atoms_angstrom": {"N226": [-1.79, -1.03, -0.75], "N262": [-0.02, -0.01, 2.2], "N239": [-0.03, 2.12, -0.69], "N234": [1.82, -1.09, -0.69], "N198": [-0.02, -0.01, -3.15], "Ga287": [0.0, 1.9, 2.58], "Ga282": [1.65, -0.95, 2.58], "Al274": [-1.64, -0.95, 2.59], "Ga223": [0.0, 1.85, -2.62], "Ga218": [1.6, -0.93, -2.62], "Ga254": [-3.21, 0.03, 0.02], "Ga250": [-1.58, -2.8, 0.02], "Al210": [-1.59, -0.92, -2.64], "Ga252": [1.65, 2.79, 0.02], "Ga253": [3.24, 0.03, 0.02], "Al243": [-1.65, 2.8, 0.02], "Al242": [1.6, -2.83, 0.02]}}, "change of HSE06's formation energy in a cell of twice the area, eV": -0.01, "higher_forms_without_the_electronic_search": {"HSE06": [{"eV_higher": 0.05, "net_spin_moment_mu_B": 4}], "r²SCAN": [{"eV_higher": 0.06, "net_spin_moment_mu_B": 4}, {"eV_higher": 1.05, "net_spin_moment_mu_B": 0, "new_bonds_angstrom": {"Ga223–N226": 1.89, "N226–Al243": 1.83, "N226–Ga252": 1.88, "N234–N262": 1.41, "N239–N262": 1.37, "N239–Al274": 2.11, "N239–Ga282": 1.99, "N239–Ga287": 2.29}, "broken_bonds_angstrom": {"Al210–N226": 3.9, "Ga223–N239": 4.62, "N226–Ga250": 4.95, "N226–Ga254": 3.78, "N239–Al243": 3.8, "N239–Ga252": 3.67, "N262–Al274": 2.94, "N262–Ga282": 2.84, "N262–Ga287": 3.17}}, {"eV_higher": 1.09, "net_spin_moment_mu_B": 0, "new_bonds_angstrom": {"N226–N239": 1.25}, "broken_bonds_angstrom": {"N226–Ga250": 3.39, "N239–Ga252": 3.37}}, {"eV_higher": 1.31, "net_spin_moment_mu_B": 2, "new_bonds_angstrom": {"N226–N239": 1.47, "N239–N262": 1.45}, "broken_bonds_angstrom": {"Ga223–N239": 3.47, "N239–Al243": 2.87, "N239–Ga252": 3.48}}, {"eV_higher": 1.36, "net_spin_moment_mu_B": 2, "new_bonds_angstrom": {"N226–N239": 1.38}, "broken_bonds_angstrom": {"N226–Ga250": 3.23, "N239–Ga252": 3.17}}]}}, {"charge": "0", "formation_energy_eV": {"HSE06": 7.85, "HISS": 8.12, "r²SCAN": 7.44}, "in_HSE06": {"net_spin_moment_mu_B": 3, "atoms": [{"atom": "N226", "bonds_angstrom": {"Al210": 1.875, "Ga254": 1.916, "Ga250": 1.917}, "bond_angles_degrees": [114.0, 115.0, 115.0], "iao_charge": -0.72, "iao_charge_in_the_clean_stack": -0.91}, {"atom": "N234", "bonds_angstrom": {"Al242": 1.874, "Ga253": 1.922, "Ga218": 1.926}, "bond_angles_degrees": [112.5, 114.9, 117.8], "iao_charge": -0.7, "iao_charge_in_the_clean_stack": -0.91}, {"atom": "N239", "bonds_angstrom": {"Al243": 1.874, "Ga252": 1.923, "Ga223": 1.927}, "bond_angles_degrees": [112.5, 114.9, 117.9], "iao_charge": -0.7, "iao_charge_in_the_clean_stack": -0.91}, {"atom": "N262", "bonds_angstrom": {"Al274": 1.878, "Ga282": 1.925, "Ga287": 1.925}, "bond_angles_degrees": [114.2, 116.0, 116.0], "iao_charge": -0.73, "iao_charge_in_the_clean_stack": -0.91}], "distances_across_the_defect_angstrom": {"N226–N262": 3.47, "N234–N262": 3.49, "N239–N262": 3.49, "N226–N234": 3.52, "N226–N239": 3.52, "N234–N239": 3.61}, "largest_move_of_a_host_atom_angstrom": {"within 5 Å": 0.22, "beyond": 0.02}, "hirshfeld_spins": {"N239": 0.62, "N234": 0.62, "N226": 0.59, "N262": 0.57}, "hyperfine_couplings_MHz": [{"atom": "N239", "isotope": "N-14", "isotropic": 11.6, "principal_values": [0.6, 0.7, 33.4]}, {"atom": "N234", "isotope": "N-14", "isotropic": 11.6, "principal_values": [0.7, 0.9, 33.2]}, {"atom": "N226", "isotope": "N-14", "isotropic": 12.0, "principal_values": [1.5, 1.7, 32.6]}, {"atom": "N262", "isotope": "N-14", "isotropic": 11.8, "principal_values": [1.7, 1.8, 31.9]}], "localised_orbitals": [{"eV": 0.4, "spin": "down", "filling": 1.0, "share_on_the_near_atoms": 0.77, "largest_shares": {"N262": 0.19, "N226": 0.18, "N234": 0.15, "N239": 0.15}}, {"eV": 1.71, "spin": "down", "filling": 0.0, "share_on_the_near_atoms": 0.83, "largest_shares": {"N226": 0.27, "N234": 0.23, "N262": 0.13, "N239": 0.11}}, {"eV": 1.76, "spin": "down", "filling": 0.0, "share_on_the_near_atoms": 0.82, "largest_shares": {"N262": 0.31, "N239": 0.3, "N226": 0.06, "N234": 0.06}}, {"eV": 1.82, "spin": "down", "filling": 0.0, "share_on_the_near_atoms": 0.83, "largest_shares": {"N234": 0.28, "N226": 0.21, "N239": 0.16, "N262": 0.08}}], "included_correction_for_periodic_images_eV": 0.0, "near_atoms_angstrom": {"N226": [-1.74, -1.0, -0.72], "N262": [-0.03, -0.02, 2.14], "N239": [-0.03, 2.07, -0.67], "N234": [1.78, -1.06, -0.67], "Ga282": [1.61, -0.93, 2.55], "Ga287": [0.0, 1.86, 2.55], "Al274": [-1.61, -0.93, 2.56], "Al210": [-1.58, -0.91, -2.59], "Ga218": [1.59, -0.92, -2.58], "Ga223": [0.0, 1.84, -2.58], "N198": [-0.02, -0.01, -3.17], "Ga254": [-3.18, 0.02, 0.02], "Ga250": [-1.57, -2.76, 0.02], "Ga252": [1.63, 2.77, 0.02], "Ga253": [3.21, 0.02, 0.02], "Al243": [-1.63, 2.77, 0.02], "Al242": [1.59, -2.8, 0.02]}}, "change of HSE06's formation energy in a cell of twice the area, eV": 0.0, "higher_forms_without_the_electronic_search": {"HSE06": [{"eV_higher": 0.08, "net_spin_moment_mu_B": 1}], "r²SCAN": [{"eV_higher": 0.13, "net_spin_moment_mu_B": 1}]}}, {"charge": "−1", "formation_energy_eV": {"HSE06": 9.16, "HISS": 9.7, "r²SCAN": 8.3}, "in_HSE06": {"net_spin_moment_mu_B": 2, "atoms": [{"atom": "N226", "bonds_angstrom": {"Al210": 1.886, "Ga254": 1.923, "Ga250": 1.925}, "bond_angles_degrees": [115.9, 116.1, 116.3], "iao_charge": -0.63, "iao_charge_in_the_clean_stack": -0.91}, {"atom": "N234", "bonds_angstrom": {"Al242": 1.807, "Ga253": 1.866, "Ga218": 1.871}, "bond_angles_degrees": [109.6, 113.2, 117.0], "iao_charge": -0.97, "iao_charge_in_the_clean_stack": -0.91}, {"atom": "N239", "bonds_angstrom": {"Al243": 1.805, "Ga252": 1.867, "Ga223": 1.871}, "bond_angles_degrees": [109.5, 113.3, 116.9], "iao_charge": -0.97, "iao_charge_in_the_clean_stack": -0.91}, {"atom": "N262", "bonds_angstrom": {"Al274": 1.886, "Ga282": 1.934, "Ga287": 1.934}, "bond_angles_degrees": [115.8, 117.6, 117.7], "iao_charge": -0.64, "iao_charge_in_the_clean_stack": -0.91}], "distances_across_the_defect_angstrom": {"N239–N262": 3.47, "N234–N262": 3.48, "N226–N239": 3.5, "N226–N234": 3.51, "N234–N239": 3.53, "N226–N262": 3.58}, "largest_move_of_a_host_atom_angstrom": {"within 5 Å": 0.25, "beyond": 0.02}, "hirshfeld_spins": {"N226": 0.73, "N262": 0.72}, "hyperfine_couplings_MHz": [{"atom": "N226", "isotope": "N-14", "isotropic": 17.4, "principal_values": [-1.7, -1.6, 55.4]}, {"atom": "N262", "isotope": "N-14", "isotropic": 17.3, "principal_values": [-1.6, -1.6, 55.0]}, {"atom": "Al210", "isotope": "Al-27", "isotropic": -13.9, "principal_values": [-14.6, -14.5, -12.7]}, {"atom": "N234", "isotope": "N-14", "isotropic": 3.9, "principal_values": [1.9, 2.1, 7.8]}], "localised_orbitals": [{"eV": 0.38, "spin": "up", "filling": 1.0, "share_on_the_near_atoms": 0.74, "largest_shares": {"N234": 0.3, "N239": 0.3}}, {"eV": 0.41, "spin": "down", "filling": 1.0, "share_on_the_near_atoms": 0.74, "largest_shares": {"N239": 0.27, "N234": 0.27, "N262": 0.05, "N226": 0.04}}, {"eV": 0.74, "spin": "up", "filling": 1.0, "share_on_the_near_atoms": 0.77, "largest_shares": {"N239": 0.33, "N234": 0.33}}, {"eV": 1.02, "spin": "down", "filling": 1.0, "share_on_the_near_atoms": 0.8, "largest_shares": {"N234": 0.34, "N239": 0.34}}, {"eV": 2.12, "spin": "down", "filling": 0.0, "share_on_the_near_atoms": 0.82, "largest_shares": {"N262": 0.38, "N226": 0.23, "N234": 0.06, "N239": 0.06}}, {"eV": 2.42, "spin": "down", "filling": 0.0, "share_on_the_near_atoms": 0.83, "largest_shares": {"N226": 0.44, "N262": 0.28}}], "included_correction_for_periodic_images_eV": 0.1, "near_atoms_angstrom": {"N239": [-0.05, 2.0, -0.62], "N234": [1.72, -1.05, -0.62], "N226": [-1.79, -1.03, -0.74], "N262": [-0.03, -0.02, 2.21], "Ga223": [0.0, 1.83, -2.48], "Ga218": [1.59, -0.92, -2.48], "Ga252": [1.56, 2.73, -0.02], "Ga253": [3.15, -0.02, -0.02], "Ga287": [0.0, 1.89, 2.53], "Ga282": [1.64, -0.95, 2.53], "N198": [-0.02, -0.01, -3.16], "Al210": [-1.57, -0.91, -2.61], "Al243": [-1.57, 2.77, -0.01], "Ga254": [-3.19, 0.05, 0.02], "Al274": [-1.63, -0.94, 2.57], "Al242": [1.62, -2.75, -0.01], "Ga250": [-1.55, -2.79, 0.02]}}, "change of HSE06's formation energy in a cell of twice the area, eV": -0.01, "higher_forms_without_the_electronic_search": {"r²SCAN": [{"eV_higher": 0.62, "net_spin_moment_mu_B": 0}]}}, {"charge": "−2", "formation_energy_eV": {"HSE06": 10.83, "HISS": 11.79, "r²SCAN": 9.51}, "in_HSE06": {"net_spin_moment_mu_B": 1, "atoms": [{"atom": "N226", "bonds_angstrom": {"Al210": 1.881, "Ga254": 1.921, "Ga250": 1.924}, "bond_angles_degrees": [115.7, 116.9, 117.1], "iao_charge": -0.62, "iao_charge_in_the_clean_stack": -0.91}, {"atom": "N234", "bonds_angstrom": {"Al242": 1.8, "Ga218": 1.851, "Ga253": 1.858}, "bond_angles_degrees": [111.3, 115.0, 117.0], "iao_charge": -0.98, "iao_charge_in_the_clean_stack": -0.91}, {"atom": "N239", "bonds_angstrom": {"Al243": 1.798, "Ga223": 1.851, "Ga252": 1.86}, "bond_angles_degrees": [111.1, 115.1, 116.8], "iao_charge": -0.98, "iao_charge_in_the_clean_stack": -0.91}, {"atom": "N262", "bonds_angstrom": {"Al274": 1.798, "Ga282": 1.857, "Ga287": 1.857}, "bond_angles_degrees": [114.7, 117.5, 117.5], "iao_charge": -0.98, "iao_charge_in_the_clean_stack": -0.91}], "distances_across_the_defect_angstrom": {"N239–N262": 3.52, "N234–N262": 3.52, "N226–N239": 3.54, "N226–N234": 3.55, "N226–N262": 3.57, "N234–N239": 3.59}, "largest_move_of_a_host_atom_angstrom": {"within 5 Å": 0.25, "beyond": 0.1}, "hirshfeld_spins": {"N226": 0.74}, "hyperfine_couplings_MHz": [{"atom": "N226", "isotope": "N-14", "isotropic": 35.2, "principal_values": [-3.6, -3.1, 112.3]}, {"atom": "Ga254", "isotope": "Ga-69", "isotropic": -105.3, "principal_values": [-106.8, -106.3, -102.7]}, {"atom": "Ga250", "isotope": "Ga-69", "isotropic": -101.8, "principal_values": [-103.6, -102.7, -99.2]}, {"atom": "Al210", "isotope": "Al-27", "isotropic": -28.6, "principal_values": [-30.2, -29.7, -25.9]}], "localised_orbitals": [{"eV": 1.23, "spin": "up", "filling": 1.0, "share_on_the_near_atoms": 0.79, "largest_shares": {"N234": 0.3, "N239": 0.28, "N262": 0.1}}, {"eV": 1.26, "spin": "up", "filling": 1.0, "share_on_the_near_atoms": 0.78, "largest_shares": {"N262": 0.35, "N239": 0.18, "N234": 0.16}}, {"eV": 1.31, "spin": "down", "filling": 1.0, "share_on_the_near_atoms": 0.79, "largest_shares": {"N239": 0.3, "N234": 0.26, "N262": 0.13}}, {"eV": 1.34, "spin": "down", "filling": 1.0, "share_on_the_near_atoms": 0.79, "largest_shares": {"N262": 0.32, "N234": 0.21, "N239": 0.16}}, {"eV": 2.65, "spin": "down", "filling": 0.0, "share_on_the_near_atoms": 0.83, "largest_shares": {"N226": 0.68}}], "included_correction_for_periodic_images_eV": 0.37, "near_atoms_angstrom": {"N239": [-0.05, 2.04, -0.65], "N234": [1.75, -1.07, -0.65], "N262": [-0.04, -0.03, 2.19], "N226": [-1.79, -1.04, -0.75], "Ga287": [0.0, 1.8, 2.51], "Ga282": [1.56, -0.91, 2.51], "Ga223": [0.0, 1.84, -2.49], "Ga218": [1.6, -0.93, -2.49], "Ga252": [1.56, 2.73, -0.01], "Ga253": [3.15, -0.02, -0.01], "Al274": [-1.56, -0.9, 2.58], "Ga254": [-3.17, 0.05, 0.04], "N198": [-0.01, -0.01, -3.17], "Al210": [-1.56, -0.91, -2.61], "Al243": [-1.56, 2.77, 0.0], "Ga250": [-1.55, -2.78, 0.04], "Al242": [1.62, -2.74, 0.0]}}, "change of HSE06's formation energy in a cell of twice the area, eV": 0.04, "higher_forms_without_the_electronic_search": {"r²SCAN": [{"eV_higher": 0.08, "net_spin_moment_mu_B": 1}]}}, {"charge": "−3", "formation_energy_eV": {"HSE06": 12.92, "HISS": 14.35, "r²SCAN": 11.12}, "in_HSE06": {"net_spin_moment_mu_B": 0, "atoms": [{"atom": "N226", "bonds_angstrom": {"Al210": 1.788, "Ga254": 1.839, "Ga250": 1.841}, "bond_angles_degrees": [114.4, 115.9, 115.9], "iao_charge": -0.99, "iao_charge_in_the_clean_stack": -0.91}, {"atom": "N234", "bonds_angstrom": {"Al242": 1.795, "Ga218": 1.846, "Ga253": 1.847}, "bond_angles_degrees": [112.0, 114.7, 118.3], "iao_charge": -0.99, "iao_charge_in_the_clean_stack": -0.91}, {"atom": "N239", "bonds_angstrom": {"Al243": 1.794, "Ga223": 1.847, "Ga252": 1.847}, "bond_angles_degrees": [112.0, 114.8, 118.1], "iao_charge": -0.99, "iao_charge_in_the_clean_stack": -0.91}, {"atom": "N262", "bonds_angstrom": {"Al274": 1.798, "Ga282": 1.848, "Ga287": 1.848}, "bond_angles_degrees": [116.7, 118.9, 119.0], "iao_charge": -0.99, "iao_charge_in_the_clean_stack": -0.91}], "distances_across_the_defect_angstrom": {"N226–N234": 3.53, "N226–N239": 3.53, "N239–N262": 3.59, "N234–N262": 3.59, "N226–N262": 3.61, "N234–N239": 3.62}, "largest_move_of_a_host_atom_angstrom": {"within 5 Å": 0.32, "beyond": 0.05}, "localised_orbitals": [{"eV": 0.9, "spin": "both", "filling": 1.0, "share_on_the_near_atoms": 0.71, "largest_shares": {"N262": 0.17, "N234": 0.15, "N226": 0.14, "N239": 0.14}}, {"eV": 1.58, "spin": "both", "filling": 1.0, "share_on_the_near_atoms": 0.77, "largest_shares": {"N262": 0.43, "N234": 0.13, "N226": 0.11}}, {"eV": 1.64, "spin": "both", "filling": 1.0, "share_on_the_near_atoms": 0.8, "largest_shares": {"N239": 0.39, "N234": 0.17, "N226": 0.1}}, {"eV": 1.75, "spin": "both", "filling": 1.0, "share_on_the_near_atoms": 0.79, "largest_shares": {"N226": 0.33, "N234": 0.23, "N239": 0.12}}], "included_correction_for_periodic_images_eV": 0.85, "near_atoms_angstrom": {"N226": [-1.75, -1.02, -0.73], "N239": [-0.03, 2.07, -0.65], "N234": [1.77, -1.07, -0.65], "N262": [-0.03, -0.02, 2.28], "Ga223": [0.0, 1.83, -2.48], "Ga218": [1.58, -0.92, -2.48], "Ga287": [0.0, 1.82, 2.51], "Ga282": [1.57, -0.91, 2.51], "Al210": [-1.58, -0.92, -2.51], "Ga254": [-3.11, -0.01, 0.0], "Ga250": [-1.57, -2.7, 0.0], "Al274": [-1.57, -0.91, 2.56], "Ga253": [3.15, -0.02, -0.01], "Ga252": [1.56, 2.74, -0.01], "Al243": [-1.56, 2.76, 0.0], "N198": [-0.02, -0.02, -3.17], "Al242": [1.61, -2.74, -0.01]}}, "change of HSE06's formation energy in a cell of twice the area, eV": 0.03}], "agreement_of_the_functionals": {"formation_energies_of_one_sign": "8 of 8"}, "run_times": ["r²SCAN relaxation in our DFT code, 25 runs (319 to 320 atoms): 90 to 677 s each on 16 vCPUs (AMD EPYC, AMD EPYC 9755, Intel Xeon, Intel Xeon 6975P-C).", "search of the defect's forms with the learned potential PET-MAD, 2 runs (319 atoms): 233 to 309 s each on 16 vCPUs (Intel Xeon).", "r²SCAN single point with a search for lower states in our DFT code, 12 runs (319 to 320 atoms): 120 to 1,631 s each on 32 vCPUs (AMD EPYC, Intel Xeon).", "r²SCAN rough single points on the proposed forms in our DFT code, 4 runs (319 atoms): 204 to 311 s each on 16 vCPUs (AMD EPYC, Intel Xeon).", "r²SCAN relaxation in our DFT code, 30 runs (319 atoms): 149 to 1,379 s each on 32 vCPUs (AMD EPYC, AMD EPYC 9755, Intel Xeon).", "relaxations with a learned potential, and not DFT, 16 runs (319 atoms): 8 to 19 s each on one shared H100.", "HSE06 relaxation in our DFT code, 14 runs (319 to 320 atoms): 226 to 1,497 s each on 32 vCPUs (AMD EPYC, Intel Xeon).", "HSE06 single point with a search for lower states in our DFT code (320 atoms): 52 s on one H200.", "HSE06 single point with a search for lower states in our DFT code, 20 runs (319 atoms): 54 to 420 s each on one H100.", "HISS single point with a search for lower states in our DFT code, 8 runs (319 atoms): 69 to 215 s each on one H100.", "HISS single point with a search for lower states in our DFT code (320 atoms): 78 s on one H200.", "TASK single point with a search for lower states in our DFT code, 8 runs (319 atoms): 15 to 47 s each on one H100.", "TASK single point with a search for lower states in our DFT code (320 atoms): 158 s on 32 vCPUs (AMD EPYC).", "r²SCAN relaxation in our DFT code (320 atoms): 11 s on one H100.", "HSE06 relaxation in our DFT code (640 atoms): 900 s on 60 vCPUs (AMD EPYC).", "HSE06 relaxation in our DFT code, 8 runs (639 atoms): 55 to 161 s each on one H100."]}